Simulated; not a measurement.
{"formula": "AgScSeS", "space_group": "R3m", "property": "Seebeck coefficient against doping and temperature", "of": {"carriers": "holes"}, "method": {"name": "Boltzmann equation at a constant relaxation time, on r²SCAN's bands with spin–orbit coupling", "program": "The DFT code and BoltzTraP2 26.3.1", "known_error": "In our only tests with gaps over 1 eV in r²SCAN, on three oxides and TiCoSb, whose gaps reach 2.2 eV, it fell short of all 14 measured coefficients, typically by a third."}, "notes": ["BoltzTraP2 interpolated the bands from 233 k-points that symmetry leaves distinct, and misses further points near the edges by about 1 meV.", "Each mass is that of one parabolic band with as many holes and the same conductivity or Seebeck coefficient.", "The values without an axis are for grains of all orientations side by side.", "While one sign of carrier conducts, the coefficient depends on how the relaxation time changes with energy, and not on its length. The second set of values has scattering in proportion to the density of states, which in doped crystals missed measurements by more, nearly always falling short, and sometimes had the wrong sign.", "Doping only moves the Fermi level in the static crystal's bands, which is crude at 10²¹ per cm³. Phonon drag and polarons are left out, and whether the crystal can be so doped or so heated isn't calculated.", "The remaining notes are on the crystal's structure and ground state.", "r²SCAN puts Cu's and Ag's filled d levels too high, so such a compound's gap is typically 0.6 to 1.1 eV too narrow, and can close."], "values": {"net_doping_per_cm3": [1e+18, 1e+19, 1e+20, 1e+21], "seebeck_coefficient_microvolt_per_K": {"300 K": [398, 210, 83, 49], "600 K": [518, 325, 166, 88], "900 K": [602, 414, 238, 123]}, "seebeck_coefficient_with_scattering_by_density_of_states_microvolt_per_K": {"300 K": [334, 149, 30, 1], "600 K": [432, 238, 75, 8], "900 K": [497, 302, 124, 25]}, "seebeck_coefficient_by_axis_microvolt_per_K": {"a": {"300 K": [395, 207, 81, 37], "600 K": [512, 318, 158, 75], "900 K": [589, 401, 224, 112]}, "c": {"300 K": [412, 224, 91, 71], "600 K": [542, 349, 190, 112], "900 K": [641, 451, 274, 143]}}, "conductivity_over_relaxation_time_1e18_per_ohm_m_s": {"300 K": [0.055, 0.53, 4.2, 28], "600 K": [0.045, 0.44, 3.9, 28], "900 K": [0.038, 0.37, 3.5, 27]}, "conductivity_over_relaxation_time_by_axis_1e18_per_ohm_m_s": {"a": {"300 K": [0.067, 0.64, 4.8, 27], "600 K": [0.053, 0.51, 4.4, 27], "900 K": [0.043, 0.42, 3.8, 26]}, "c": {"300 K": [0.031, 0.31, 2.8, 30], "600 K": [0.029, 0.29, 2.8, 29], "900 K": [0.028, 0.28, 2.8, 28]}}, "undoped_seebeck_coefficient_microvolt_per_K": {"900 K": 29}, "undoped_seebeck_coefficient_with_scattering_by_density_of_states_microvolt_per_K": {"900 K": 575}, "undoped_seebeck_coefficient_by_axis_microvolt_per_K": {"a": {"900 K": -4}, "c": {"900 K": 140}}, "undoped_conductivity_over_relaxation_time_1e18_per_ohm_m_s": {"900 K": 0.0048}, "undoped_conductivity_over_relaxation_time_by_axis_1e18_per_ohm_m_s": {"a": {"900 K": 0.0055}, "c": {"900 K": 0.0033}}, "undoped_carriers_of_each_sign_per_cm3": {"900 K": 7.1e+16}, "fermi_level_below_the_valence_band_top_eV": {"300 K": [-0.06, 0.01, 0.13, 0.37], "600 K": [-0.18, -0.05, 0.1, 0.35], "900 K": [-0.33, -0.15, 0.05, 0.33]}, "conductivity_mass_in_electron_masses": {"300 K": [0.51, 0.54, 0.68, 1.0], "600 K": [0.63, 0.64, 0.73, 1.0], "900 K": [0.75, 0.76, 0.81, 1.1]}, "seebeck_mass_in_electron_masses": {"300 K": [0.48, 0.49, 0.63, 1.6], "600 K": [0.61, 0.62, 0.76, 1.6], "900 K": [0.82, 0.83, 0.95, 1.5]}, "highest_power_factor_over_relaxation_time_1e10_W_per_m_K2_s": {"300 K": 6.7, "600 K": 22, "900 K": 40}, "doping_at_that_power_factor_per_cm3": {"300 K": 1e+21, "600 K": 1e+21, "900 K": 1e+21}, "seebeck_coefficient_at_that_power_factor_microvolt_per_K": {"300 K": 49, "600 K": 88, "900 K": 123}, "with_a_coefficient_of_at_least_100_microvolt_per_K": {"highest_power_factor_over_relaxation_time_1e10_W_per_m_K2_s": {"300 K": 2.8, "600 K": 18}, "doping_at_that_power_factor_per_cm3": {"300 K": 6e+19, "600 K": 6e+20}, "seebeck_coefficient_at_that_power_factor_microvolt_per_K": {"300 K": 101, "600 K": 101}}, "gap_of_these_bands_eV": 1.24}, "structure": {"cell": {"a": 3.856, "c": 20.85}, "sites": [["Ag", "3a", 0, 0, 0], ["Sc", "3a", 0, 0, 0.1557], ["Se", "3a", 0, 0, 0.4111], ["S", "3a", 0, 0, 0.8835]], "relaxed_in": "r²SCAN", "starting_structure": "a calculated one, made by putting other elements into a structure from the Materials Project or the Crystallography Open Database and relaxing it with the learned potential PET-OMat"}, "ground_state": {"method": "r²SCAN", "program": "dft", "energy_above_hull_meV_per_atom": 16, "magnetic_order": "none"}, "notes_on_the_results": {"notes": ["The bands have a gap of 1.24 eV, against a gap of 1.34 eV without spin–orbit coupling.", "Within 0.3 eV of their top, the valence bands have maxima at Γ (one valley) and at Γ (one valley, 0.19 eV lower).", "The undoped values hang on the gap, and the coefficient above all on the assumption that electrons and holes have the same relaxation time. At 900 K they hold only for a perfect crystal, since a real one's defects can outnumber so few carriers. At 300 and 600 K the gap is too wide for the sums to give them.", "The highest power factor is sought among the dopings of 10¹⁷ to 10²¹ per cm³ that give the coefficient the carriers' own sign, and leave the Fermi level within 0.5 eV of the gap. At 300, 600 and 900 K it is still rising at one of those limits. At 300 and 600 K its coefficient is under 100 μV/K in size, so the carriers' own conduction of heat would leave a poor thermoelectric."]}, "run_times": {"this_property": ["r²SCAN+SOC single point with band energies, 2 runs (4 atoms, 108 k-points): 14 s (bands at 58 k-points) and 15 s (bands at 54 k-points) on 4 vCPUs (AMD EPYC).", "r²SCAN+SOC single point with band energies (4 atoms, 108 k-points, bands at 161 k-points): 13 s on 16 vCPUs (AMD EPYC).", "BoltzTraP2, band interpolation and Boltzmann transport (4 atoms, 12 bands, 233 irreducible k-points): 12 s on 4 vCPUs (Intel Xeon).", "BoltzTraP2, band interpolation and search for valleys (4 atoms, 12 bands, 233 irreducible k-points): 7 s on 4 vCPUs (Intel Xeon).", "Together these used 6.7 vCPU-minutes."]}}